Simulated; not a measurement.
{"film": "amorphous InGaZnO₄", "guest": "Ta", "method": "Plane-wave PAW DFT in our DFT code, at Γ, in fixed periodic cells with one added atom of the guest. Many starts were proposed by a learned potential, and r²SCAN found every structure here, with a cutoff of 330 eV, coarse grids and a held total spin. Energies are single points at those structures, with a free spin and the program's search for lower electronic states, in r²SCAN, r²SCAN+rVV10 and PBEsol at 570 eV, and in HSE06 and DD-PBE0 at 510 eV. (The cutoffs are smooth, and the program's warnings quote their upper ends, 10% higher.) Another method may prefer another site, spin or path than r²SCAN's. DD-PBE0 is PBE0 with 1/ε∞ of exact exchange, here 0.25. A full shell with a wide gap was tested for a magnetic state only in r²SCAN. There is no spin–orbit coupling, and no thermal or zero-point term. A cell's highest filled and lowest empty Kohn–Sham levels are given where they lie at the guest, shifted for its images, which can put them outside the gap.", "cells": "The film is modelled by 6 periodic cells, with no surface, which were chosen from 8 for a low energy and a wide gap. First the learned potential PET-MAD-S 1.6 quenched them from the melt at a median rate of about 60 K/ps, with springs to keep hot anions from pairing. r²SCAN, in an earlier build of our DFT code, then aged each by keeping whichever of over 100 local disturbances lowered it, and r²SCAN+rVV10 relaxed it to zero stress. This record uses 3 of them.", "check_against_measurements": "We found no measured energy of solution or charge level to check these against. Ten ions' bonds in silica, two silicate glasses and As₂Se₃ were a mean of 3.7% from those in X-ray absorption, and mostly too long, which missed our mark of 3%. The measured ions have compensating charges nearby, which these lack, and six are in a glass of another composition.", "known_errors": "Cells scatter by a median 0.14 eV, and in 10 trials another seed's first search moved the stablest energy by a mean of 0.15 eV (each about 6% of a typical one), and at worst by 0.65 eV. In cells four times as large, 9 energies at charge +1 moved by a mean of 0.02 eV (about 1%), 16 at +2 by 0.10 eV (2%), and 10 at higher charges by 0.25 eV (5%), and at worst by 0.53 eV. About a tenth of charged sites have a potential that is centred away from the guest, and can be further off. VASP's r²SCAN, at the same structures, differed from 21 energies of solution by a mean of 0.04 eV (1.5%). A search twice as hard found a site over 0.1 eV lower for 16 of 81 charges, and ended that much higher for 3. Real films have rarer and deeper sites, and other defects, than a few small cells do, and their density may differ.", "film_alone": {"atoms_in_a_cell": {"Ga": 15, "In": 15, "O": 60, "Zn": 15}, "density_g_per_cm3": 6.12, "r²SCAN_permittivity_at_Γ_as_a_median_of_three_cells": {"static": 12.6, "optical": 3.97}, "gap_at_Γ_eV": {"r²SCAN": 1.51, "r²SCAN+rVV10": 1.47, "PBEsol": 0.96, "HSE06": 2.66, "DD-PBE0": 3.38}}, "definitions": "An energy of solution is that of moving one atom from its own crystal (bcc Ta, relaxed in each semilocal method on a dense mesh), or from the vacuum, to the lowest site found in a cell. Any electrons go to or from the middle of that method's gap. A real contact sets another Fermi level, and each eV higher adds the charge × 1 eV, so a negative energy needn't mean that the metal dissolves. A charge is the whole cell's, and needn't be the guest's oxidation state. Its images are corrected by Kumagai and Oba's scheme. Charges from 0 to +5 were tried. A learned potential relaxed over 100 starts in a cell, in its voids and its bonds, and at each charge r²SCAN relaxed the lowest few and some others. In cell 1 r²SCAN also started from low sites found there for Nb and Sb. In cell 2 r²SCAN also started from low sites found there for Nb and Sb. In cell 3 r²SCAN also started from low sites found there for Sb and Nb. The guest replaces no atom, so a slow reaction with the film could end lower. A charge has values only if r²SCAN leaves no loose electron, hole or spin in the film in at least half of the cells, though the film's own bonds may take up or give a pair of electrons. A level under 0 or over the gap lies in a band. Two of the film's atoms count as bonded up to 0.33 Å over their covalent radii's sum, unless both are Si, Ge, B or P and they share two or more N, O or C neighbours. A bond is listed as broken or made only if their distance also changes by over 0.5 Å, and a metal's contacts with metals, Si or Ge aren't listed.", "references'_moments_μB": {"the_free_atom": 3.0}, "methods_agree_on": {"the_sign_from_its_crystal": true, "the_sign_from_the_free_atom": true}, "charges_with_no_value": {"0": "In r²SCAN an electron lies in the film, away from the guest, in most or all of the cells.", "+1": "In r²SCAN an electron lies in the film, away from the guest, in most or all of the cells.", "+2": "In r²SCAN an electron lies in the film, away from the guest, in most or all of the cells.", "+3": "In r²SCAN an electron lies in the film, away from the guest, in most or all of the cells.", "+4": "In r²SCAN an electron lies in the film, away from the guest, in most or all of the cells."}, "notes_on_the_results": {"doubts": ["The search found the cell lower at mid-gap at charge +4, which has no value."]}, "run_times": ["the guest's starting places, by geometry alone, 3 runs: 7 to 9 s each on 4 vCPUs (AMD EPYC, Intel Xeon).", "relaxations with a learned potential, and not DFT, 36 runs (106 atoms): 4 to 20 s each on one shared H100.", "relaxations at each charge, in r²SCAN at the searches' cutoff, in our DFT code, 3 runs (106 atoms): 79 to 132 s each on one H100.", "relaxations at each charge, in r²SCAN at the searches' cutoff, in our DFT code, 6 runs (106 atoms): 1 to 92 s each on 4 vCPUs (AMD EPYC, AMD EPYC 9755).", "single points in r²SCAN, then r²SCAN+rVV10, then PBEsol, with the search for lower states, in our DFT code, 6 runs (105 to 106 atoms): 70 to 169 s each on 8 vCPUs (AMD EPYC, AMD EPYC 9755, Intel Xeon).", "single points in HSE06, then DD-PBE0, with the search for lower states, in our DFT code, 3 runs (105 atoms): 19 to 26 s each on one H200.", "relaxations of the film with the guest taken out, in r²SCAN at the searches' cutoff, in our DFT code, 3 runs (105 atoms): 155 to 286 s each on 4 vCPUs (AMD EPYC, AMD EPYC 9755).", "single points in r²SCAN, with the search for lower states, in our DFT code, 3 runs (105 atoms): 42 to 63 s each on 8 vCPUs (AMD EPYC 9755, Intel Xeon 6975P-C).", "single points in HSE06, then DD-PBE0, with the search for lower states, in our DFT code, 3 runs (106 atoms): 16 to 52 s each on one H100.", "the free atom in r²SCAN, in our DFT code (1 atoms): 185 s on 8 vCPUs (Intel Xeon).", "the free atom in r²SCAN+rVV10, in our DFT code (1 atoms): 312 s on 8 vCPUs (Intel Xeon).", "the free atom in PBEsol, in our DFT code (1 atoms): 91 s on 8 vCPUs (AMD EPYC).", "the free atom in HSE06, in our DFT code (1 atoms): 146 s on 8 vCPUs (AMD EPYC).", "the free atom in DD-PBE0, in our DFT code (1 atoms): 145 s on 8 vCPUs (AMD EPYC).", "the guest's own crystal, relaxed in r²SCAN, in our DFT code (1 atoms): 25 s on 8 vCPUs (Intel Xeon).", "the guest's own crystal, relaxed in r²SCAN+rVV10, in our DFT code (1 atoms): 25 s on 8 vCPUs (Intel Xeon).", "the guest's own crystal, relaxed in PBEsol, in our DFT code (1 atoms): 19 s on 8 vCPUs (AMD EPYC)."]}